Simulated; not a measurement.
{"formula": "BaSiAs2", "space_group": "C2/c", "property": "Bader charges", "method": {"name": "r²SCAN+rVV10, with Bader's analysis of the density", "program": "our DFT code", "known_error": "In our tests on over 100 crystals, our DFT code's and VASP's mean charges of an element differed by 0.01 e in the median, and by about 0.3 e at most, in perchlorates, where our DFT code's match a calculation with all the electrons."}, "notes": ["A Bader charge is not an oxidation state: in a salt it's usually smaller, and in an alloy it also counts how the atoms share the space.", "Our own script averages the atoms' charges, and gives any maximum of the density on a bond between two like atoms of a non-metal or metalloid to those atoms."], "caution": "The crystal's structure or ground state is in some doubt; see the notes after the results.", "values": {"mean_charges_e": {"Ba": 1.37, "Si": 1.29, "As": -1.33}, "mean_basin_volumes_Å3": {"Ba": 27.9, "Si": 13.1, "As": 33.4}}, "structure": {"cell": {"a": 10.766, "b": 10.767, "c": 15.131, "beta": 100.21}, "sites": [["Ba", "8f", 0.0358, 0.1869, 0.3966], ["Ba", "8f", 0.2159, 0.4367, 0.1121], ["Si", "8f", 0.1029, 0.1881, 0.6654], ["Si", "8f", 0.1455, 0.4369, 0.8332], ["As", "4e", 0, 0.4265, 0.25], ["As", "4e", 0, 0.9478, 0.25], ["As", "8f", 0.0465, 0.313, 0.93], ["As", "8f", 0.2053, 0.061, 0.5713], ["As", "8f", 0.2396, 0.1875, 0.251]], "relaxed_in": "r²SCAN+rVV10", "starting_structure": "a calculated one from the Alexandria database"}, "ground_state": {"method": "r²SCAN+rVV10", "program": "our DFT code", "energy_above_hull_meV_per_atom": 0, "magnetic_order": "none"}, "notes_on_the_results": {"notes": ["The remaining notes are on the crystal's structure and ground state.", "At its size, the gap in r²SCAN+rVV10 is typically 20 to 40% too narrow, by our tests, and can be under half the real one."]}, "run_times": {"this_property": ["Our DFT code, r²SCAN+rVV10 single point with Bader charges (32 atoms, 48 k-points): 39 s on 16 vCPUs (AMD EPYC)."]}}